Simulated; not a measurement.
{"formula": "Pd5Zn4In", "space_group": "P4/mmm", "property": "Bader charges", "method": {"name": "r²SCAN, with Bader's analysis of the density", "program": "our DFT code", "known_error": "In our tests on over 100 crystals, our DFT code's and VASP's mean charges of an element differed by 0.01 e in the median, and by about 0.3 e at most, in perchlorates, where our DFT code's match a calculation with all the electrons."}, "notes": ["Sites are numbered by element in the order of the structure's list, and are given only where an element's atoms differ by 0.05 e or more.", "A Bader charge is not an oxidation state: in a salt it's usually smaller, and in an alloy it also counts how the atoms share the space.", "Our own script averages the atoms' charges, and gives any maximum of the density on a bond between two like atoms of a non-metal or metalloid to those atoms.", "Electrons between the atoms, as in an electride, count as an atom's unless the density has a maximum there."], "structure": {"cell": {"a": 3.049, "c": 15.723}, "sites": [["Pd", "1a", 0, 0, 0], ["Pd", "2g", 0, 0, 0.1898], ["Pd", "2g", 0, 0, 0.3822], ["Zn", "2h", 0.5, 0.5, 0.0953], ["Zn", "2h", 0.5, 0.5, 0.2864], ["In", "1d", 0.5, 0.5, 0.5]], "relaxed_in": "r²SCAN", "starting_structure": "a calculated one from the Alexandria database"}, "values": {"mean_charges_e": {"Pd": -0.5, "Zn": 0.48, "In": 0.6}, "charges_of_unlike_sites_e": {"Pd1": -0.48, "Pd2": -0.48, "Pd3": -0.54}, "mean_basin_volumes_Å3": {"Pd": 17.0, "Zn": 11.2, "In": 16.1}}, "ground_state": {"method": "r²SCAN", "program": "our DFT code", "energy_above_hull_meV_per_atom": 15, "magnetic_order": "none"}, "run_times": {"this_property": ["Our DFT code, r²SCAN single point with Bader charges (10 atoms, 576 k-points): 28 s on 4 vCPUs (AMD EPYC)."]}}